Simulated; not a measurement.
{"formula": "VRuP", "space_group": "P2_1/m", "property": "Mössbauer parameters", "of": {"nucleus": "99Ru"}, "method": {"name": "r²SCAN", "program": "dft", "known_error": "In our tests its isomer shifts missed 11 measured ones by 0.06 mm/s on average, of a range of 1.9."}, "notes": ["The parameters are for atoms at rest. Velocities are for the γ ray of 89.4 keV. The coupling is eQVzz, for the excited level's tabulated quadrupole moment Q of +231 mb (Stone, IAEA, INDC(NDS)-0833, 2021). A site's number counts its element's sites in the structure's order.", "The hyperfine field rests on the calculated magnetic order, leaves out its orbital and dipolar parts, which can be as large, and isn't given as a value. In our tests on two oxides, with parallel spins, it was 0.9 and 2.9 times the measured one.", "The isomer shift is against Ru metal, from the density at the nucleus by a straight line that is fitted to the measured shifts of 11 sites. Four of those are complex ions, which we calculated in salts of our own choice. We haven't compared this nucleus's calculated couplings with measured ones.", "The gradients are those of the magnetic state, whose order, uneven filling of the orbitals or slight distortion can give a site a gradient or an asymmetry that the structure's symmetry forbids.", "The remaining notes are on the crystal's structure and ground state.", "r²SCAN can give a metal moments that are too large, or that the real one lacks, and can choose the wrong order.", "r²SCAN's large moments on V made several metals' volumes over 5% too large in our tests."], "caution": "The crystal's structure or ground state is in some doubt; see the notes after the results.", "structure": {"cell": {"a": 6.06, "b": 3.762, "c": 10.478, "beta": 91.51}, "sites": [["V", "2e", 0.0164, 0.25, 0.2123], ["V", "2e", 0.5345, 0.25, 0.1193], ["V", "2e", 0.6593, 0.25, 0.4219], ["Ru", "2e", 0.0263, 0.25, 0.5894], ["Ru", "2e", 0.1541, 0.25, 0.9647], ["Ru", "2e", 0.6385, 0.25, 0.7056], ["P", "2e", 0.2454, 0.25, 0.4111], ["P", "2e", 0.2727, 0.25, 0.7558], ["P", "2e", 0.767, 0.25, 0.9139]], "relaxed_in": "r²SCAN", "starting_structure": "a calculated one from the Alexandria database"}, "values": {"sites": {"Ru1": {"isomer_shift_mm_per_s": -0.25, "quadrupole_coupling_mm_per_s": -0.36, "Vzz_1e21_V_per_m2": -4.71, "asymmetry": 0.35, "Vzz_axis": "at 49° to its shortest bond (to P)", "contact_hyperfine_field_T": null}, "Ru2": {"isomer_shift_mm_per_s": -0.26, "quadrupole_coupling_mm_per_s": -0.17, "Vzz_1e21_V_per_m2": -2.21, "asymmetry": 0.05, "Vzz_axis": "towards a neighbouring P", "contact_hyperfine_field_T": null}, "Ru3": {"isomer_shift_mm_per_s": -0.28, "quadrupole_coupling_mm_per_s": -0.29, "Vzz_1e21_V_per_m2": -3.71, "asymmetry": 0.19, "Vzz_axis": "towards a neighbouring P", "contact_hyperfine_field_T": null}}, "mean_isomer_shift_mm_per_s": -0.27}, "ground_state": {"method": "r²SCAN", "program": "dft", "energy_above_hull_meV_per_atom": 40, "magnetic_order": "antiferromagnetic", "kind_of_order_is_decided_in_this_method": false}, "notes_on_the_results": {"notes": ["At Ru1 the calculation gives a contact hyperfine field of size 7.4 T.", "At Ru2 the calculation gives a contact hyperfine field of size 10.5 T.", "At Ru3 the calculation gives a contact hyperfine field of size 1.7 T.", "By Löwdin's projections, Ru1's d orbitals hold 7.47 electrons, and dxy + dx²−y² − (dxz + dyz)/2 − dz² is −0.01, with z along the axis of Vzz; Ru2's d orbitals hold 7.51 electrons, and dxy + dx²−y² − (dxz + dyz)/2 − dz² is −0.03, with z along the axis of Vzz; Ru3's d orbitals hold 7.53 electrons, and dxy + dx²−y² − (dxz + dyz)/2 − dz² is +0.03, with z along the axis of Vzz. These counts move charge from anions to cations, so they compare only between sites with like neighbours, and to about 0.03 electron. A positive imbalance makes Vzz more positive, but uneven p orbitals, which aren't counted, often outweigh it.", "The remaining notes are on the crystal's structure and ground state.", "The crystal lies 40 meV per atom above another structure of this formula, one built by analogy with a form of TaRuP, in space group Pnma.", "The magnetic order is undecided, since the lowest states are too close to rank with confidence."]}, "run_times": {"this_property": ["r²SCAN single point with electric field gradients, 2 runs (36 atoms, spin-polarised): 2.1 min (220 k-points) and 2.5 min (120 k-points) on 16 vCPUs (Intel Xeon).", "r²SCAN single point (36 atoms, 196 k-points, spin-polarised): 3.4 min on 16 vCPUs (Intel Xeon).", "Together these used 2.2 vCPU-hours."]}}